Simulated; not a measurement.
{"formula": "MgRhZn2", "space_group": "I4/mmm", "property": "plasma frequency and Fermi velocity", "method": {"name": "r²SCAN", "program": "The DFT code and BoltzTraP2 26.3.1", "known_error": "In our tests on 28 metals, its plasma frequencies missed the measured ones by 13% in the median and were mostly too high, most of all in the magnets Fe and FeSn, at 1.7 and 2.6 times the measured."}, "notes": ["BoltzTraP2 interpolated the bands from 330 irreducible k-points. The sums over the Fermi surface are at 300 K, without spin–orbit coupling. The plasma frequency is Drude's, unscreened. All electrons are taken to have one mean free path λ, which isn't calculated. Correlations that make electrons heavier are left out."], "caution": "The crystal's structure or ground state is in some doubt; see the notes after the results.", "structure": {"cell": {"a": 3.748, "c": 8.119}, "sites": [["Mg", "2a", 0, 0, 0], ["Rh", "2b", 0, 0, 0.5], ["Zn", "4d", 0, 0.5, 0.25]], "relaxed_in": "r²SCAN", "starting_structure": "a calculated one from the Alexandria database"}, "values": {"plasma_frequency_eV": 5.78, "rms_fermi_velocity_1e5_m_per_s": 7.26, "resistivity_times_mean_free_path_1e-16_ohm_m2": 11.0, "lowest_plasma_frequency_eV": 5.56, "highest_plasma_frequency_eV": 5.89, "resistivity_times_mean_free_path_along_best_axis_1e-16_ohm_m2": 11.0, "resistivity_times_mean_free_path_along_worst_axis_1e-16_ohm_m2": 11.1}, "ground_state": {"method": "r²SCAN", "program": "dft", "energy_above_hull_meV_per_atom": 18, "magnetic_order": "none"}, "notes_on_the_results": {"notes": ["The plasma frequency is 5.89 eV in the ab plane and 5.56 along c, with a root mean square of 5.78. On their own k-mesh, these sums have 0.35 states per eV and atom at the Fermi level.", "The resistivity times λ is 11.0 × 10⁻¹⁶ Ω m² in the ab plane and 11.1 along c, with a harmonic mean of 11.0.", "The remaining notes are on the crystal's structure and ground state.", "Learned potentials relaxed some other structures of this formula and put them higher, and DFT didn't calculate them, so one may still be lower."]}, "run_times": {"this_property": ["r²SCAN single point with band energies, 3 runs (4 atoms, 864 k-points): from 11 s (bands at 153 k-points) to 15 s (bands at 330 k-points) on 4 vCPUs (AMD EPYC), summing to 40 s.", "BoltzTraP2, band interpolation and Boltzmann transport, 2 runs (4 atoms, 3 bands): 8 s (153 irreducible k-points) and 8 s (330 irreducible k-points) on 4 vCPUs (Intel Xeon).", "Together these used 3.7 vCPU-minutes."]}}